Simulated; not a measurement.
{"formula": "C14H15NOS", "space_group": "Pc", "property": "band gap", "method": {"name": "HSE06, without phonons or spin–orbit coupling, but for the values that name the coupling", "program": "dft", "known_error": "In our tests on crystals of molecules or rare-gas atoms, HSE06's gap was 2 to 4.6 eV narrower than our G₀W₀'s and 3.8 narrower than one measured band gap, though 0.3 above one edge of absorption."}, "notes": ["Coordinates of k are in the reciprocal axes of the conventional cell."], "structure": {"cell": {"a": 12.583, "b": 5.703, "c": 8.365, "beta": 90.42}, "sites": [["C", "2a", 0, 0.028, 0], ["C", "2a", 0.0378, 0.3488, 0.6521], ["C", "2a", 0.0693, 0.125, 0.6039], ["C", "2a", 0.103, 0.486, 0.7486], ["C", "2a", 0.1692, 0.0461, 0.6534], ["C", "2a", 0.2022, 0.4035, 0.7993], ["C", "2a", 0.2352, 0.182, 0.7496], ["C", "2a", 0.4813, 0.2572, 0.1112], ["C", "2a", 0.52, 0.0857, 0.0073], ["C", "2a", 0.5481, 0.4357, 0.1658], ["C", "2a", 0.6244, 0.095, 0.9563], ["C", "2a", 0.6528, 0.4434, 0.1144], ["C", "2a", 0.6918, 0.2744, 0.0092], ["C", "2a", 0.8915, 0.0855, 0.0704], ["H", "2a", 0.0426, 0.1904, 0.9746], ["H", "2a", 0.0766, 0.3423, 0.2872], ["H", "2a", 0.1968, 0.1241, 0.1142], ["H", "2a", 0.2333, 0.3228, 0.4475], ["H", "2a", 0.313, 0.1167, 0.7847], ["H", "2a", 0.3117, 0.4476, 0.9751], ["H", "2a", 0.356, 0.3373, 0.2462], ["H", "2a", 0.4671, 0.0531, 0.4674], ["H", "2a", 0.5183, 0.4311, 0.7468], ["H", "2a", 0.6539, 0.0366, 0.374], ["H", "2a", 0.7047, 0.4166, 0.6554], ["H", "2a", 0.8423, 0.0712, 0.5816], ["H", "2a", 0.8983, 0.1665, 0.1885], ["H", "2a", 0.9609, 0.4165, 0.6144], ["H", "2a", 0.9864, 0.0562, 0.3842], ["O", "2a", 0.3771, 0.2445, 0.1498], ["N", "2a", 0.2716, 0.4561, 0.3916], ["S", "2a", 0.8235, 0.2914, 0.9365]], "relaxed_in": "r²SCAN+rVV10", "starting_structure": "a measured one from the Crystallography Open Database"}, "values": {"band_gap_eV": 4.49, "gap_type": "direct", "valence_top_at": "zone-boundary point k = (0.5, 0, 0)", "conduction_bottom_at": "zone-boundary point k = (0.5, 0, 0)", "least_direct_gap_eV": 4.49, "band_gap_with_spin_orbit_eV": 4.49}, "ground_state": {"method": "r²SCAN+rVV10", "program": "dft", "energy_above_hull_meV_per_atom": 151, "band_gap_eV": 3.62, "magnetic_order": "none"}, "notes_on_the_results": {"notes": ["Spin–orbit coupling doesn't change the gap in r²SCAN on this structure, and so is taken not to change HSE06's.", "The remaining notes are on the crystal's structure and ground state.", "Its volume ends 5% smaller than in the measured structure from which it began. The calculation leaves out thermal and zero-point expansion."]}, "run_times": {"this_property": ["HSE06 single point with band energies (64 atoms, 12 k-points, bands at 8 k-points): 71 s on 16 vCPUs (Intel Xeon).", "r²SCAN single point, 2 runs (64 atoms): 6 s (18 k-points) and 27 s (80 k-points) on 16 vCPUs.", "r²SCAN single point with band energies, 2 runs (64 atoms, 18 k-points): 16 s (bands at 33 k-points) and 32 s (bands at 55 k-points) on 16 vCPUs.", "r²SCAN+SOC single point with band energies (64 atoms, 18 k-points, with a search for the band edges over many further k-points): 1.7 min on 16 vCPUs (AMD EPYC).", "Together these used 67 vCPU-minutes.", "Of these, the runs added for a study of the band edges with spin–orbit coupling (methods run: r²SCAN, r²SCAN+SOC) used 49 vCPU-minutes.", "A calculation may also rest on runs that weren't added for it."]}}